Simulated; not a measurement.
{"formula": "Na3PtGa3O8", "space_group": "R-3m", "property": "spin–orbit splittings at the band edges", "method": {"name": "r²SCAN with spin–orbit coupling", "program": "dft", "known_error": "In our tests on 11 semiconductors with no atom heavier than tellurium, r²SCAN's split-off energies were typically 5% under the measured ones (in Carrier and Wei, arXiv:cond-mat/0403409), while its gaps are usually too narrow, and its spin splittings have had only one test against measurement (Sakano et al., arXiv:1205.3005)."}, "notes": ["The bands, and so the gap, were made self-consistent with spin–orbit coupling, with no atom moved.", "The crystal has an inversion, which with time reversal keeps every level twofold, so no band's spins are split.", "Coordinates of k are in the reciprocal axes of the conventional cell.", "The remaining notes are on the crystal's structure and ground state.", "In our tests on compounds of Rh, Ir, Pd, Pt or Au with oxygen or a halogen, the gap in r²SCAN was typically 30 to 50% narrower than HSE06's, which may itself be too wide.", "With spin–orbit coupling a gap in r²SCAN is usually too narrow, so it needn't be nearer the real one than the gap without."], "values": {"r²SCAN_gap_without_the_coupling_eV": 3.05, "r²SCAN_gap_with_the_coupling_eV": 2.92, "valence_top_at": "Γ", "conduction_bottom_at": "zone-boundary point k = (0, 0.5, 1)", "valence_spin_splitting_meV": 0, "valence_spin_splitting_coefficient_α_eV_Å": 0, "conduction_spin_splitting_meV": 0, "conduction_spin_splitting_coefficient_α_eV_Å": 0}, "structure": {"cell": {"a": 5.996, "c": 16.063}, "sites": [["Na", "9d", 0.5, 0, 0.5], ["Pt", "3a", 0, 0, 0], ["Ga", "9e", 0.5, 0, 0], ["O", "6c", 0, 0, 0.2672], ["O", "18h", 0.1657, 0.8343, 0.6029]], "relaxed_in": "r²SCAN", "starting_structure": "a calculated one from the Alexandria database"}, "ground_state": {"method": "r²SCAN", "program": "dft", "energy_above_hull_meV_per_atom": 0, "magnetic_order": "none"}, "notes_on_the_results": {"notes": ["Without the coupling, the valence edge at Γ has three levels within 52 meV. With it, the second pair of levels there lies 280 meV lower than the first, and the third 374 meV lower. The closest fit to one threefold level has a split-off energy of 324 meV, with the reverse of the coupling's sign in p orbitals. That doesn't count as a value, since the fit misses one of the levels by 29 meV.", "Without the coupling, the conduction edge isn't a threefold level that lies clear of the other bands, so it gets no split-off energy."]}, "run_times": {"this_property": ["r²SCAN+SOC single point with band energies (15 atoms, 4×4×4 k-mesh, with a search for the band edges over many further k-points): 9 s on 16 vCPUs (Intel Xeon)."]}}